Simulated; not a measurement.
{"formula": "ZnGe2Br6", "space_group": "C2/c", "property": "band gap", "method": {"name": "HSE06, without phonons or spin–orbit coupling, but for the values that name the coupling", "program": "dft", "known_error": "In our tests on 31 oxides and halides of Zn, Cd, Ga, In, Ge, Sn or Sb, HSE06's gap was nearly always narrower than the measured one, by 0.55 eV on average."}, "notes": ["HSE06's band edges were sought on its k-mesh, at points where the ground state's bands lie at or near their edges, and where its own levels pointed to a narrower gap. So a place that symmetry doesn't fix is usually taken from those bands, and is only rough.", "If this is a halide perovskite, its gap with the coupling is far too narrow: in our tests by 0.5 eV with germanium, and in static cubic cells by 1.1 to 2.1 with tin and 1.5 with lead.", "Coordinates of k are in the reciprocal axes of the conventional cell."], "values": {"band_gap_eV": 2.94, "gap_type": "indirect, but nearly direct", "valence_top_at": "near k = (0.62, 0.04, −0.54)", "conduction_bottom_at": "zone-boundary point k = (0.5, 0.5, −0.5)", "least_direct_gap_eV": 2.95, "least_direct_gap_at": "near k = (0.57, 0, −0.52)", "band_gap_with_spin_orbit_eV": 2.92}, "structure": {"cell": {"a": 12.418, "b": 17.17, "c": 5.78, "beta": 118.98}, "sites": [["Zn", "4e", 0, 0.1814, 0.25], ["Ge", "8f", 0.1457, 0.4025, 0.1716], ["Br", "8f", 0.1159, 0.0925, 0.6172], ["Br", "8f", 0.1319, 0.2518, 0.1265], ["Br", "8f", 0.1439, 0.4111, 0.6031]], "relaxed_in": "r²SCAN+rVV10", "starting_structure": "a calculated one from the Alexandria database"}, "ground_state": {"method": "r²SCAN+rVV10", "program": "dft", "energy_above_hull_meV_per_atom": 26, "band_gap_eV": 2.46, "magnetic_order": "none"}, "notes_on_the_results": {"notes": ["At their nearest, the two edges' k-points lie 0.18 Å⁻¹ apart.", "The gap with spin–orbit coupling is HSE06's, less the 0.02 eV that the coupling takes from the gap in r²SCAN on this structure."]}, "run_times": {"this_property": ["HSE06 single point with band energies (18 atoms, 24 k-points, bands at 5 k-points): 31 s on 32 vCPUs (Intel Xeon).", "r²SCAN single point (18 atoms, 24 k-points): 10 s on 4 vCPUs (Intel Xeon).", "r²SCAN single point (18 atoms, 72 k-points): 12 s on 16 vCPUs (Intel Xeon).", "r²SCAN single point with band energies, 4 runs (18 atoms, 24 k-points): from 13 s (bands at 26 k-points) to 21 s (bands at 51 k-points) on 16 vCPUs (Intel Xeon), summing to 67 s.", "r²SCAN+SOC single point with band energies (18 atoms, 24 k-points, with a search for the band edges over many further k-points): 1.7 min on 16 vCPUs (Intel Xeon).", "Together these used 65 vCPU-minutes.", "Of these, the runs added for a study of the band edges with spin–orbit coupling (methods run: r²SCAN, r²SCAN+SOC) used 48 vCPU-minutes.", "A calculation may also rest on runs that weren't added for it."]}}